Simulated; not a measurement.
{"material": "amorphous La₀.₉Zr₀.₁O₁.₁₃N₀.₂₈ on GaN", "family": "amorphous insulators on GaN and silicon carbide", "design": {"channel": "GaN", "host": "La", "guest": "Zr", "share": 0.1, "nitrogen": 0.2}, "what": "one periodic stack of partly crystallised La₀.₉Zr₀.₁O₁.₁₃N₀.₂₈ and GaN(0001), with two interfaces", "formula": "Ga120La37Zr4H18N133O53", "method": "Quenched from the melt with the learned potential PET-MAD, and partly relaxed in r²SCAN with the channel's inner planes held. The barriers use this stack's line-up, HSE06 edges for the channel, and dielectric-dependent PBE0 edges for the vibrating glass. The channel is two mirrored halves, whose backs are capped with hydrogen and face each other across a gap.", "check_against_measurements": {"summary": "Barriers for holes were compared with 18 photoemission values from three groups, mostly of simple oxides on GaN. A change of insulator within one group's values was 0.63 eV off, against 1.03 eV for predicting no change, but among the metal oxides alone it was hardly better than predicting no change. Barriers for electrons failed the same check (1.6 eV off, no better than no change), and oxynitrides, the interface's own dipole and the other properties are unchecked.", "properties": {"barrier for holes": {"bar": "missed, with an error in a change of 0.63 eV, where 0.5 was allowed and predicting no change gives 1.03", "least_change_taken_as_resolved": "0.65 eV"}}, "failed": {"barrier for electrons": "an error in a change of 1.63 eV, against a bar of 0.50 and 1.60 for predicting no change"}}, "known_limit": "Against 12 measured cases on GaN and SiC, ten of this method's conduction edges were within about 0.8 eV, as often high as low. MgO's was about 3 eV too low, and that of an oxide of Al and Ti 1.5 eV too high. So a change in the barrier for electrons between insulators was no better than predicting none.", "caveats": ["By our own rule, a cell is partly crystallised if its cations' strongest Bragg peak is over half a perfect crystal's. Glassy ones have 0.15 to 0.4 of it, and some lie between.", "The hybrid's gaps of these glasses can miss those of real films by about 2 eV either way. Silica's is 9.9 eV against a measured 8.9 (Afanas'ev and Stesmans, 2000), and MgO's barriers on GaN are 2.3 eV for holes and 0.1 for electrons, against a measured 1.2 and 2.8 (Supardan and colleagues, 2019)."], "against_photoemission": "This very pair wasn't compared. In the check's La₂O₃ on GaN, the barrier for holes is 0.97 eV below one group's measured value. Nitrogen moves the valence edge, and this design may miss by another amount.", "quench_ps": 13.8, "partly_crystallised": true, "strongest_bragg_peak_of_the_cations": 0.566, "barriers_ev": {"electrons": 1.365, "holes": -0.878}, "r2scan_gap_at_one_k_point_ev": 1.088, "largest_force_left_ev_angstrom": 0.304, "structure_from_learned_potential": {"lattice_angstrom": [[9.567, 5.524, 0.0], [-9.567, 5.524, 0.0], [0.0, 0.0, 49.535]], "sites_fractional": [["Ga", 0.0038, 0.4962, 0.556], ["Ga", 0.1588, 0.8257, 0.5666], ["Ga", 0.9922, 0.0052, 0.5715], ["Ga", 0.1727, 0.3344, 0.5701], ["Ga", 0.3393, 0.6621, 0.56], ["Ga", 0.3281, 0.1574, 0.5695], ["Ga", 0.5202, 0.4944, 0.5677], ["Ga", 0.6673, 0.8252, 0.5665], ["Ga", 0.496, 0.997, 0.5673], ["Ga", 0.6647, 0.3438, 0.5653], ["Ga", 0.8112, 0.6407, 0.5652], ["Ga", 0.8315, 0.1748, 0.5665], ["N", 0.1717, 0.665, 0.5528], ["N", 0.3264, 0.9911, 0.5541], ["N", 0.163, 0.1624, 0.5557], ["N", 0.3444, 0.4968, 0.5551], ["N", 0.5024, 0.8332, 0.5535], ["N", 0.4877, 0.3196, 0.5523], ["N", 0.664, 0.6645, 0.551], ["N", 0.8284, 0.0031, 0.5548], ["N", 0.6606, 0.1695, 0.5544], ["N", 0.8387, 0.4956, 0.5502], ["N", 0.9864, 0.8239, 0.5568], ["N", 0.005, 0.3299, 0.5525], ["Ga", 0.1687, 0.6695, 0.512], ["Ga", 0.3332, 0.0006, 0.5146], ["Ga", 0.1664, 0.1653, 0.5157], ["Ga", 0.3348, 0.4965, 0.5142], ["Ga", 0.5028, 0.8357, 0.5134], ["Ga", 0.4971, 0.331, 0.5137], ["Ga", 0.6655, 0.6665, 0.5128], ["Ga", 0.8337, 0.0003, 0.5149], ["Ga", 0.6657, 0.1671, 0.5144], ["Ga", 0.8316, 0.4996, 0.5114], ["Ga", 0.9973, 0.8332, 0.5154], ["Ga", 0.0006, 0.3292, 0.5128], ["N", 0.0, 0.5, 0.5011], ["N", 0.1667, 0.8333, 0.5011], ["N", 0.0, 0.0, 0.5011], ["N", 0.1667, 0.3333, 0.5011], ["N", 0.3333, 0.6667, 0.5011], ["N", 0.3333, 0.1667, 0.5011], ["N", 0.5, 0.5, 0.5011], ["N", 0.6667, 0.8333, 0.5011], ["N", 0.5, 0.0, 0.5011], ["N", 0.6667, 0.3333, 0.5011], ["N", 0.8333, 0.6667, 0.5011], ["N", 0.8333, 0.1667, 0.5011], ["Ga", 0.0, 0.5, 0.4616], ["Ga", 0.1667, 0.8333, 0.4616], ["Ga", 0.0, 0.0, 0.4616], ["Ga", 0.1667, 0.3333, 0.4616], ["Ga", 0.3333, 0.6667, 0.4616], ["Ga", 0.3333, 0.1667, 0.4616], ["Ga", 0.5, 0.5, 0.4616], ["Ga", 0.6667, 0.8333, 0.4616], ["Ga", 0.5, 0.0, 0.4616], ["Ga", 0.6667, 0.3333, 0.4616], ["Ga", 0.8333, 0.6667, 0.4616], ["Ga", 0.8333, 0.1667, 0.4616], ["N", 0.1667, 0.6667, 0.4486], ["N", 0.3333, 1.0, 0.4486], ["N", 0.1667, 0.1667, 0.4486], ["N", 0.3333, 0.5, 0.4486], ["N", 0.5, 0.8333, 0.4486], ["N", 0.5, 0.3333, 0.4486], ["N", 0.6667, 0.6667, 0.4486], ["N", 0.8333, 1.0, 0.4486], ["N", 0.6667, 0.1667, 0.4486], ["N", 0.8333, 0.5, 0.4486], ["N", 0.0, 0.8333, 0.4486], ["N", 1.0, 0.3333, 0.4486], ["Ga", 0.1667, 0.6667, 0.4091], ["Ga", 0.3333, 1.0, 0.4091], ["Ga", 0.1667, 0.1667, 0.4091], ["Ga", 0.3333, 0.5, 0.4091], ["Ga", 0.5, 0.8333, 0.4091], ["Ga", 0.5, 0.3333, 0.4091], ["Ga", 0.6667, 0.6667, 0.4091], ["Ga", 0.8333, 1.0, 0.4091], ["Ga", 0.6667, 0.1667, 0.4091], ["Ga", 0.8333, 0.5, 0.4091], ["Ga", 0.0, 0.8333, 0.4091], ["Ga", 1.0, 0.3333, 0.4091], ["N", 0.0, 0.5, 0.3962], ["N", 0.1667, 0.8333, 0.3962], ["N", 0.0, 0.0, 0.3962], ["N", 0.1667, 0.3333, 0.3962], ["N", 0.3333, 0.6667, 0.3962], ["N", 0.3333, 0.1667, 0.3962], ["N", 0.5, 0.5, 0.3962], ["N", 0.6667, 0.8333, 0.3962], ["N", 0.5, 0.0, 0.3962], ["N", 0.6667, 0.3333, 0.3962], ["N", 0.8333, 0.6667, 0.3962], ["N", 0.8333, 0.1667, 0.3962], ["Ga", 0.0, 0.5, 0.3567], ["Ga", 0.1667, 0.8333, 0.3567], ["Ga", 0.0, 0.0, 0.3567], ["Ga", 0.1667, 0.3333, 0.3567], ["Ga", 0.3333, 0.6667, 0.3567], ["Ga", 0.3333, 0.1667, 0.3567], ["Ga", 0.5, 0.5, 0.3567], ["Ga", 0.6667, 0.8333, 0.3567], ["Ga", 0.5, 0.0, 0.3567], ["Ga", 0.6667, 0.3333, 0.3567], ["Ga", 0.8333, 0.6667, 0.3567], ["Ga", 0.8333, 0.1667, 0.3567], ["N", 0.1667, 0.6667, 0.3438], ["N", 0.3333, 1.0, 0.3438], ["N", 0.1667, 0.1667, 0.3438], ["N", 0.3333, 0.5, 0.3438], ["N", 0.5, 0.8333, 0.3438], ["N", 0.5, 0.3333, 0.3438], ["N", 0.6667, 0.6667, 0.3438], ["N", 0.8333, 1.0, 0.3438], ["N", 0.6667, 0.1667, 0.3438], ["N", 0.8333, 0.5, 0.3438], ["N", 0.0, 0.8333, 0.3438], ["N", 1.0, 0.3333, 0.3438], ["H", 0.3333, 1.0, 0.3232], ["H", 0.1667, 0.1667, 0.3232], ["H", 0.3333, 0.5, 0.3232], ["H", 0.5, 0.8333, 0.3232], ["H", 0.6667, 0.6667, 0.3232], ["H", 0.6667, 0.1667, 0.3232], ["H", 0.8333, 0.5, 0.3232], ["H", 0.0, 0.8333, 0.3232], ["H", 1.0, 0.3333, 0.3232], ["Ga", 0.0058, 0.4996, 0.0074], ["Ga", 0.1705, 0.8332, 0.9979], ["Ga", 0.0174, 0.0033, 0.0004], ["Ga", 0.196, 0.3349, 0.003], ["Ga", 0.3285, 0.6582, 0.0006], ["Ga", 0.3407, 0.1906, 0.0018], ["Ga", 0.4876, 0.4827, 0.001], ["Ga", 0.6616, 0.8267, 0.9992], ["Ga", 0.5059, 0.008, 0.9966], ["Ga", 0.6751, 0.3369, 0.0008], ["Ga", 0.8361, 0.6696, 0.9972], ["Ga", 0.8465, 0.1634, 0.9957], ["N", 0.17, 0.6702, 0.0136], ["N", 0.3371, 0.0098, 0.0098], ["N", 0.1681, 0.1638, 0.0168], ["N", 0.3413, 0.5074, 0.0164], ["N", 0.4965, 0.835, 0.0109], ["N", 0.5142, 0.3354, 0.0159], ["N", 0.6627, 0.658, 0.0108], ["N", 0.838, 0.9937, 0.0109], ["N", 0.6785, 0.1676, 0.0108], ["N", 0.8411, 0.5056, 0.0128], ["N", 0.0036, 0.8299, 0.0121], ["N", 0.0148, 0.3341, 0.011], ["Ga", 0.1691, 0.6694, 0.0534], ["Ga", 0.3343, 0.0017, 0.0512], ["Ga", 0.1662, 0.1653, 0.0547], ["Ga", 0.3347, 0.5015, 0.0544], ["Ga", 0.4999, 0.8341, 0.0515], ["Ga", 0.5015, 0.3337, 0.054], ["Ga", 0.666, 0.6652, 0.0515], ["Ga", 0.8341, 0.9992, 0.0514], ["Ga", 0.668, 0.1661, 0.0513], ["Ga", 0.8322, 0.5012, 0.0531], ["Ga", 0.0004, 0.8326, 0.0518], ["Ga", 0.001, 0.3306, 0.0527], ["N", 0.0, 0.5, 0.0654], ["N", 0.1667, 0.8333, 0.0654], ["N", 0.0, 0.0, 0.0654], ["N", 0.1667, 0.3333, 0.0654], ["N", 0.3333, 0.6667, 0.0654], ["N", 0.3333, 0.1667, 0.0654], ["N", 0.5, 0.5, 0.0654], ["N", 0.6667, 0.8333, 0.0654], ["N", 0.5, 0.0, 0.0654], ["N", 0.6667, 0.3333, 0.0654], ["N", 0.8333, 0.6667, 0.0654], ["N", 0.8333, 0.1667, 0.0654], ["Ga", 0.0, 0.5, 0.1049], ["Ga", 0.1667, 0.8333, 0.1049], ["Ga", 0.0, 0.0, 0.1049], ["Ga", 0.1667, 0.3333, 0.1049], ["Ga", 0.3333, 0.6667, 0.1049], ["Ga", 0.3333, 0.1667, 0.1049], ["Ga", 0.5, 0.5, 0.1049], ["Ga", 0.6667, 0.8333, 0.1049], ["Ga", 0.5, 0.0, 0.1049], ["Ga", 0.6667, 0.3333, 0.1049], ["Ga", 0.8333, 0.6667, 0.1049], ["Ga", 0.8333, 0.1667, 0.1049], ["N", 0.1667, 0.6667, 0.1178], ["N", 0.3333, 1.0, 0.1178], ["N", 0.1667, 0.1667, 0.1178], ["N", 0.3333, 0.5, 0.1178], ["N", 0.5, 0.8333, 0.1178], ["N", 0.5, 0.3333, 0.1178], ["N", 0.6667, 0.6667, 0.1178], ["N", 0.8333, 1.0, 0.1178], ["N", 0.6667, 0.1667, 0.1178], ["N", 0.8333, 0.5, 0.1178], ["N", 0.0, 0.8333, 0.1178], ["N", 1.0, 0.3333, 0.1178], ["Ga", 0.1667, 0.6667, 0.1573], ["Ga", 0.3333, 1.0, 0.1573], ["Ga", 0.1667, 0.1667, 0.1573], ["Ga", 0.3333, 0.5, 0.1573], ["Ga", 0.5, 0.8333, 0.1573], ["Ga", 0.5, 0.3333, 0.1573], ["Ga", 0.6667, 0.6667, 0.1573], ["Ga", 0.8333, 1.0, 0.1573], ["Ga", 0.6667, 0.1667, 0.1573], ["Ga", 0.8333, 0.5, 0.1573], ["Ga", 0.0, 0.8333, 0.1573], ["Ga", 1.0, 0.3333, 0.1573], ["N", 0.0, 0.5, 0.1702], ["N", 0.1667, 0.8333, 0.1702], ["N", 0.0, 0.0, 0.1702], ["N", 0.1667, 0.3333, 0.1702], ["N", 0.3333, 0.6667, 0.1702], ["N", 0.3333, 0.1667, 0.1702], ["N", 0.5, 0.5, 0.1702], ["N", 0.6667, 0.8333, 0.1702], ["N", 0.5, 0.0, 0.1702], ["N", 0.6667, 0.3333, 0.1702], ["N", 0.8333, 0.6667, 0.1702], ["N", 0.8333, 0.1667, 0.1702], ["Ga", 0.0, 0.5, 0.2097], ["Ga", 0.1667, 0.8333, 0.2097], ["Ga", 0.0, 0.0, 0.2097], ["Ga", 0.1667, 0.3333, 0.2097], ["Ga", 0.3333, 0.6667, 0.2097], ["Ga", 0.3333, 0.1667, 0.2097], ["Ga", 0.5, 0.5, 0.2097], ["Ga", 0.6667, 0.8333, 0.2097], ["Ga", 0.5, 0.0, 0.2097], ["Ga", 0.6667, 0.3333, 0.2097], ["Ga", 0.8333, 0.6667, 0.2097], ["Ga", 0.8333, 0.1667, 0.2097], ["N", 0.1667, 0.6667, 0.2226], ["N", 0.3333, 1.0, 0.2226], ["N", 0.1667, 0.1667, 0.2226], ["N", 0.3333, 0.5, 0.2226], ["N", 0.5, 0.8333, 0.2226], ["N", 0.5, 0.3333, 0.2226], ["N", 0.6667, 0.6667, 0.2226], ["N", 0.8333, 1.0, 0.2226], ["N", 0.6667, 0.1667, 0.2226], ["N", 0.8333, 0.5, 0.2226], ["N", 0.0, 0.8333, 0.2226], ["N", 1.0, 0.3333, 0.2226], ["H", 0.3333, 1.0, 0.2432], ["H", 0.1667, 0.1667, 0.2432], ["H", 0.3333, 0.5, 0.2432], ["H", 0.5, 0.8333, 0.2432], ["H", 0.6667, 0.6667, 0.2432], ["H", 0.6667, 0.1667, 0.2432], ["H", 0.8333, 0.5, 0.2432], ["H", 0.0, 0.8333, 0.2432], ["H", 1.0, 0.3333, 0.2432], ["O", 0.1266, 0.2031, 0.7943], ["Zr", 0.4403, 0.6415, 0.8773], ["La", 0.8489, 0.7424, 0.7575], ["O", 0.4585, 0.8201, 0.733], ["O", 0.4434, 0.6148, 0.6948], ["O", 0.1189, 0.2888, 0.9048], ["La", 0.5727, 0.29, 0.7531], ["O", 0.4832, 0.5966, 0.9142], ["La", 0.9972, 0.6678, 0.9303], ["O", 0.2833, 0.479, 0.8568], ["O", 0.0832, 0.9384, 0.7673], ["O", 0.2134, 0.4245, 0.7389], ["N", 0.6171, 0.7489, 0.854], ["La", 0.9236, 0.9703, 0.6878], ["O", 0.5221, 0.0786, 0.8611], ["O", 0.1379, 0.6727, 0.7736], ["O", 0.6284, 0.1804, 0.7167], ["La", 0.5889, 0.2966, 0.6306], ["N", 0.8067, 0.5162, 0.7753], ["N", 0.4234, 0.804, 0.8916], ["N", 0.343, 0.3348, 0.9742], ["O", 0.0059, 0.4172, 0.8238], ["O", 0.2838, 0.5985, 0.9649], ["La", 0.9164, 0.1927, 0.8099], ["La", 0.0922, 0.0933, 0.8815], ["O", 0.7112, 0.9783, 0.6703], ["N", 0.5278, 0.5742, 0.7972], ["N", 0.5226, 0.3002, 0.8069], ["O", 0.0996, 0.6401, 0.8661], ["O", 0.8258, 0.2168, 0.6026], ["La", 0.0902, 0.9775, 0.8144], ["O", 0.9448, 0.1511, 0.8551], ["La", 0.4421, 0.782, 0.9394], ["La", 0.5911, 0.4876, 0.9373], ["Zr", 0.6828, 0.5058, 0.8069], ["O", 0.8403, 0.6869, 0.9596], ["O", 0.9496, 0.8104, 0.7141], ["La", 0.3498, 0.1257, 0.6916], ["N", 0.168, 0.3658, 0.6066], ["La", 0.3307, 0.3618, 0.8204], ["La", 0.6187, 0.5676, 0.6858], ["O", 0.7681, 0.5536, 0.9046], ["O", 0.0244, 0.2906, 0.6595], ["O", 0.1388, 0.9141, 0.6517], ["La", 0.0381, 0.4008, 0.8737], ["O", 0.2619, 0.8805, 0.7058], ["La", 0.1404, 0.1703, 0.7461], ["La", 0.6785, 0.0215, 0.7487], ["La", 0.7381, 0.2419, 0.9367], ["O", 0.8491, 0.93, 0.8974], ["La", 0.4878, 0.0737, 0.8152], ["O", 0.6708, 0.7966, 0.6029], ["O", 0.4937, 0.3487, 0.6658], ["O", 0.2487, 0.1608, 0.8458], ["La", 0.9239, 0.7886, 0.6216], ["O", 0.4502, 0.0416, 0.6561], ["N", 0.3425, 0.168, 0.7375], ["N", 0.341, 0.1413, 0.608], ["O", 0.6792, 0.9928, 0.8188], ["La", 0.0347, 0.6326, 0.8201], ["O", 0.4904, 0.9732, 0.6044], ["O", 0.0371, 0.8761, 0.8575], ["O", 0.8388, 0.2342, 0.7694], ["O", 0.1833, 0.8201, 0.9606], ["O", 0.2174, 0.6504, 0.6697], ["La", 0.6926, 0.9984, 0.8688], ["O", 0.7955, 0.3564, 0.6515], ["La", 0.8645, 0.9451, 0.9436], ["O", 0.6236, 0.5549, 0.7313], ["O", 0.7805, 0.2487, 0.8886], ["La", 0.1223, 0.364, 0.9456], ["La", 0.812, 0.2386, 0.6888], ["O", 0.9895, 0.4591, 0.9288], ["La", 0.2736, 0.8994, 0.7537], ["N", 0.6738, 0.489, 0.5923], ["La", 0.9928, 0.4609, 0.7554], ["La", 0.8132, 0.7222, 0.868], ["La", 0.439, 0.8324, 0.6873], ["La", 0.6294, 0.3175, 0.8746], ["O", 0.8255, 0.7269, 0.6625], ["O", 0.6832, 0.8269, 0.7668], ["O", 0.0806, 0.0295, 0.9642], ["La", 0.2682, 0.8774, 0.8712], ["O", 0.7793, 0.5144, 0.8431], ["O", 0.5103, 0.2647, 0.9158], ["O", 0.157, 0.1599, 0.6884], ["O", 0.6834, 0.3715, 0.9644], ["Zr", 0.6569, 0.7803, 0.8107], ["La", 0.4627, 0.6163, 0.749], ["La", 0.3036, 0.0601, 0.9445], ["O", 0.6439, 0.8163, 0.9616], ["O", 0.1786, 0.9416, 0.9088], ["La", 0.1633, 0.1913, 0.6332], ["O", 0.1445, 0.7928, 0.6034], ["N", 0.8812, 0.1696, 0.958], ["La", 0.1949, 0.4484, 0.6926], ["O", 0.5013, 0.0535, 0.7692], ["N", 0.9722, 0.0073, 0.6101], ["O", 0.9914, 0.4697, 0.708], ["O", 0.8911, 0.0927, 0.7205], ["La", 0.0088, 0.4144, 0.6254], ["Zr", 0.3093, 0.961, 0.6252], ["La", 0.7148, 0.9935, 0.6237], ["O", 0.2507, 0.8913, 0.8199], ["O", 0.502, 0.0202, 0.9583], ["N", 0.8314, 0.7677, 0.8111], ["La", 0.0571, 0.717, 0.6863]]}, "structure_after_r2scan": {"lattice_angstrom": [[9.567, 5.524, 0.0], [-9.567, 5.524, 0.0], [0.0, 0.0, 49.535]], "sites_fractional": [["Ga", 0.0044, 0.4969, 0.5574], ["Ga", 0.1599, 0.8302, 0.5668], ["Ga", 0.9915, 0.0082, 0.5709], ["Ga", 0.1701, 0.3382, 0.571], ["Ga", 0.3389, 0.6646, 0.5617], ["Ga", 0.3312, 0.1656, 0.5705], ["Ga", 0.5203, 0.4999, 0.5672], ["Ga", 0.6668, 0.8319, 0.5673], ["Ga", 0.4939, 0.0002, 0.5671], ["Ga", 0.6655, 0.3468, 0.5658], ["Ga", 0.8124, 0.6455, 0.5647], ["Ga", 0.8315, 0.1746, 0.5661], ["N", 0.1713, 0.6676, 0.5533], ["N", 0.3257, 0.9968, 0.5541], ["N", 0.1647, 0.1671, 0.5558], ["N", 0.3436, 0.4995, 0.5552], ["N", 0.5003, 0.8358, 0.5535], ["N", 0.4907, 0.3252, 0.5523], ["N", 0.6646, 0.6713, 0.5511], ["N", 0.828, 0.0047, 0.5539], ["N", 0.6601, 0.1718, 0.5542], ["N", 0.8398, 0.4977, 0.5505], ["N", 0.9875, 0.8265, 0.5564], ["N", 0.0043, 0.3312, 0.5521], ["Ga", 0.1688, 0.6695, 0.5126], ["Ga", 0.333, 0.0015, 0.5149], ["Ga", 0.1668, 0.1663, 0.5161], ["Ga", 0.3348, 0.4973, 0.5147], ["Ga", 0.5022, 0.8354, 0.5139], ["Ga", 0.4972, 0.3313, 0.5139], ["Ga", 0.6654, 0.6674, 0.5131], ["Ga", 0.8333, 0.0004, 0.5149], ["Ga", 0.6655, 0.1675, 0.5147], ["Ga", 0.8321, 0.4995, 0.5119], ["Ga", 0.9973, 0.8336, 0.5156], ["Ga", 0.0007, 0.3297, 0.513], ["N", 0.0, 0.5, 0.5011], ["N", 0.1667, 0.8333, 0.5011], ["N", 0.0, 0.0, 0.5011], ["N", 0.1667, 0.3333, 0.5011], ["N", 0.3333, 0.6667, 0.5011], ["N", 0.3333, 0.1667, 0.5011], ["N", 0.5, 0.5, 0.5011], ["N", 0.6667, 0.8333, 0.5011], ["N", 0.5, 0.0, 0.5011], ["N", 0.6667, 0.3333, 0.5011], ["N", 0.8333, 0.6667, 0.5011], ["N", 0.8333, 0.1667, 0.5011], ["Ga", 0.0, 0.5, 0.4616], ["Ga", 0.1667, 0.8333, 0.4616], ["Ga", 0.0, 0.0, 0.4616], ["Ga", 0.1667, 0.3333, 0.4616], ["Ga", 0.3333, 0.6667, 0.4616], ["Ga", 0.3333, 0.1667, 0.4616], ["Ga", 0.5, 0.5, 0.4616], ["Ga", 0.6667, 0.8333, 0.4616], ["Ga", 0.5, 0.0, 0.4616], ["Ga", 0.6667, 0.3333, 0.4616], ["Ga", 0.8333, 0.6667, 0.4616], ["Ga", 0.8333, 0.1667, 0.4616], ["N", 0.1667, 0.6667, 0.4486], ["N", 0.3333, 1.0, 0.4486], ["N", 0.1667, 0.1667, 0.4486], ["N", 0.3333, 0.5, 0.4486], ["N", 0.5, 0.8333, 0.4486], ["N", 0.5, 0.3333, 0.4486], ["N", 0.6667, 0.6667, 0.4486], ["N", 0.8333, 1.0, 0.4486], ["N", 0.6667, 0.1667, 0.4486], ["N", 0.8333, 0.5, 0.4486], ["N", 0.0, 0.8333, 0.4486], ["N", 1.0, 0.3333, 0.4486], ["Ga", 0.1667, 0.6667, 0.4091], ["Ga", 0.3333, 1.0, 0.4091], ["Ga", 0.1667, 0.1667, 0.4091], ["Ga", 0.3333, 0.5, 0.4091], ["Ga", 0.5, 0.8333, 0.4091], ["Ga", 0.5, 0.3333, 0.4091], ["Ga", 0.6667, 0.6667, 0.4091], ["Ga", 0.8333, 1.0, 0.4091], ["Ga", 0.6667, 0.1667, 0.4091], ["Ga", 0.8333, 0.5, 0.4091], ["Ga", 0.0, 0.8333, 0.4091], ["Ga", 1.0, 0.3333, 0.4091], ["N", 0.0, 0.5, 0.3962], ["N", 0.1667, 0.8333, 0.3962], ["N", 0.0, 0.0, 0.3962], ["N", 0.1667, 0.3333, 0.3962], ["N", 0.3333, 0.6667, 0.3962], ["N", 0.3333, 0.1667, 0.3962], ["N", 0.5, 0.5, 0.3962], ["N", 0.6667, 0.8333, 0.3962], ["N", 0.5, 0.0, 0.3962], ["N", 0.6667, 0.3333, 0.3962], ["N", 0.8333, 0.6667, 0.3962], ["N", 0.8333, 0.1667, 0.3962], ["Ga", 0.0, 0.5, 0.3567], ["Ga", 0.1667, 0.8333, 0.3567], ["Ga", 0.0, 0.0, 0.3567], ["Ga", 0.1667, 0.3333, 0.3567], ["Ga", 0.3333, 0.6667, 0.3567], ["Ga", 0.3333, 0.1667, 0.3567], ["Ga", 0.5, 0.5, 0.3567], ["Ga", 0.6667, 0.8333, 0.3567], ["Ga", 0.5, 0.0, 0.3567], ["Ga", 0.6667, 0.3333, 0.3567], ["Ga", 0.8333, 0.6667, 0.3567], ["Ga", 0.8333, 0.1667, 0.3567], ["N", 0.1667, 0.6667, 0.3438], ["N", 0.3333, 1.0, 0.3438], ["N", 0.1667, 0.1667, 0.3438], ["N", 0.3333, 0.5, 0.3438], ["N", 0.5, 0.8333, 0.3438], ["N", 0.5, 0.3333, 0.3438], ["N", 0.6667, 0.6667, 0.3438], ["N", 0.8333, 1.0, 0.3438], ["N", 0.6667, 0.1667, 0.3438], ["N", 0.8333, 0.5, 0.3438], ["N", 0.0, 0.8333, 0.3438], ["N", 1.0, 0.3333, 0.3438], ["H", 0.3333, 1.0, 0.3232], ["H", 0.1667, 0.1667, 0.3232], ["H", 0.3333, 0.5, 0.3232], ["H", 0.5, 0.8333, 0.3232], ["H", 0.6667, 0.6667, 0.3232], ["H", 0.6667, 0.1667, 0.3232], ["H", 0.8333, 0.5, 0.3232], ["H", 0.0, 0.8333, 0.3232], ["H", 1.0, 0.3333, 0.3232], ["Ga", 0.0052, 0.5009, 0.0067], ["Ga", 0.1674, 0.8333, 0.9973], ["Ga", 0.0135, 0.0035, 0.0001], ["Ga", 0.195, 0.3354, 0.0021], ["Ga", 0.3255, 0.6578, 0.0008], ["Ga", 0.3381, 0.1904, 0.0018], ["Ga", 0.4849, 0.4824, 0.0014], ["Ga", 0.6569, 0.8254, 0.9989], ["Ga", 0.5023, 0.0088, 0.9965], ["Ga", 0.6715, 0.338, 0.0008], ["Ga", 0.8334, 0.6702, 0.9972], ["Ga", 0.841, 0.1631, 0.9955], ["N", 0.1678, 0.6715, 0.0139], ["N", 0.334, 0.0097, 0.01], ["N", 0.1651, 0.1635, 0.0167], ["N", 0.3387, 0.5074, 0.0167], ["N", 0.4934, 0.8354, 0.0112], ["N", 0.5111, 0.3352, 0.0163], ["N", 0.6603, 0.6582, 0.0112], ["N", 0.8341, 0.993, 0.0109], ["N", 0.6748, 0.1686, 0.0111], ["N", 0.8397, 0.5059, 0.0128], ["N", 0.0015, 0.8308, 0.0122], ["N", 0.0127, 0.3343, 0.0109], ["Ga", 0.1685, 0.6695, 0.0532], ["Ga", 0.3337, 0.0017, 0.0508], ["Ga", 0.166, 0.1654, 0.0544], ["Ga", 0.3342, 0.5012, 0.0543], ["Ga", 0.4993, 0.8343, 0.0513], ["Ga", 0.5011, 0.3335, 0.0541], ["Ga", 0.6656, 0.6652, 0.0513], ["Ga", 0.8336, 0.9989, 0.051], ["Ga", 0.6674, 0.1661, 0.051], ["Ga", 0.8323, 0.5014, 0.0527], ["Ga", 0.0003, 0.8328, 0.0515], ["Ga", 0.0012, 0.3307, 0.0521], ["N", 0.0, 0.5, 0.0654], ["N", 0.1667, 0.8333, 0.0654], ["N", 0.0, 0.0, 0.0654], ["N", 0.1667, 0.3333, 0.0654], ["N", 0.3333, 0.6667, 0.0654], ["N", 0.3333, 0.1667, 0.0654], ["N", 0.5, 0.5, 0.0654], ["N", 0.6667, 0.8333, 0.0654], ["N", 0.5, 0.0, 0.0654], ["N", 0.6667, 0.3333, 0.0654], ["N", 0.8333, 0.6667, 0.0654], ["N", 0.8333, 0.1667, 0.0654], ["Ga", 0.0, 0.5, 0.1049], ["Ga", 0.1667, 0.8333, 0.1049], ["Ga", 0.0, 0.0, 0.1049], ["Ga", 0.1667, 0.3333, 0.1049], ["Ga", 0.3333, 0.6667, 0.1049], ["Ga", 0.3333, 0.1667, 0.1049], ["Ga", 0.5, 0.5, 0.1049], ["Ga", 0.6667, 0.8333, 0.1049], ["Ga", 0.5, 0.0, 0.1049], ["Ga", 0.6667, 0.3333, 0.1049], ["Ga", 0.8333, 0.6667, 0.1049], ["Ga", 0.8333, 0.1667, 0.1049], ["N", 0.1667, 0.6667, 0.1178], ["N", 0.3333, 1.0, 0.1178], ["N", 0.1667, 0.1667, 0.1178], ["N", 0.3333, 0.5, 0.1178], ["N", 0.5, 0.8333, 0.1178], ["N", 0.5, 0.3333, 0.1178], ["N", 0.6667, 0.6667, 0.1178], ["N", 0.8333, 1.0, 0.1178], ["N", 0.6667, 0.1667, 0.1178], ["N", 0.8333, 0.5, 0.1178], ["N", 0.0, 0.8333, 0.1178], ["N", 1.0, 0.3333, 0.1178], ["Ga", 0.1667, 0.6667, 0.1573], ["Ga", 0.3333, 1.0, 0.1573], ["Ga", 0.1667, 0.1667, 0.1573], ["Ga", 0.3333, 0.5, 0.1573], ["Ga", 0.5, 0.8333, 0.1573], ["Ga", 0.5, 0.3333, 0.1573], ["Ga", 0.6667, 0.6667, 0.1573], ["Ga", 0.8333, 1.0, 0.1573], ["Ga", 0.6667, 0.1667, 0.1573], ["Ga", 0.8333, 0.5, 0.1573], ["Ga", 0.0, 0.8333, 0.1573], ["Ga", 1.0, 0.3333, 0.1573], ["N", 0.0, 0.5, 0.1702], ["N", 0.1667, 0.8333, 0.1702], ["N", 0.0, 0.0, 0.1702], ["N", 0.1667, 0.3333, 0.1702], ["N", 0.3333, 0.6667, 0.1702], ["N", 0.3333, 0.1667, 0.1702], ["N", 0.5, 0.5, 0.1702], ["N", 0.6667, 0.8333, 0.1702], ["N", 0.5, 0.0, 0.1702], ["N", 0.6667, 0.3333, 0.1702], ["N", 0.8333, 0.6667, 0.1702], ["N", 0.8333, 0.1667, 0.1702], ["Ga", 0.0, 0.5, 0.2097], ["Ga", 0.1667, 0.8333, 0.2097], ["Ga", 0.0, 0.0, 0.2097], ["Ga", 0.1667, 0.3333, 0.2097], ["Ga", 0.3333, 0.6667, 0.2097], ["Ga", 0.3333, 0.1667, 0.2097], ["Ga", 0.5, 0.5, 0.2097], ["Ga", 0.6667, 0.8333, 0.2097], ["Ga", 0.5, 0.0, 0.2097], ["Ga", 0.6667, 0.3333, 0.2097], ["Ga", 0.8333, 0.6667, 0.2097], ["Ga", 0.8333, 0.1667, 0.2097], ["N", 0.1667, 0.6667, 0.2226], ["N", 0.3333, 1.0, 0.2226], ["N", 0.1667, 0.1667, 0.2226], ["N", 0.3333, 0.5, 0.2226], ["N", 0.5, 0.8333, 0.2226], ["N", 0.5, 0.3333, 0.2226], ["N", 0.6667, 0.6667, 0.2226], ["N", 0.8333, 1.0, 0.2226], ["N", 0.6667, 0.1667, 0.2226], ["N", 0.8333, 0.5, 0.2226], ["N", 0.0, 0.8333, 0.2226], ["N", 1.0, 0.3333, 0.2226], ["H", 0.3333, 1.0, 0.2432], ["H", 0.1667, 0.1667, 0.2432], ["H", 0.3333, 0.5, 0.2432], ["H", 0.5, 0.8333, 0.2432], ["H", 0.6667, 0.6667, 0.2432], ["H", 0.6667, 0.1667, 0.2432], ["H", 0.8333, 0.5, 0.2432], ["H", 0.0, 0.8333, 0.2432], ["H", 1.0, 0.3333, 0.2432], ["O", 0.0891, 0.1888, 0.7951], ["Zr", 0.4067, 0.6355, 0.8778], ["La", 0.8037, 0.7253, 0.7577], ["O", 0.413, 0.807, 0.7334], ["O", 0.4012, 0.5967, 0.6964], ["O", 0.0915, 0.2845, 0.9049], ["La", 0.5372, 0.2795, 0.7539], ["O", 0.4583, 0.5907, 0.9139], ["La", 0.9807, 0.67, 0.9286], ["O", 0.2504, 0.4708, 0.8579], ["O", 0.0359, 0.9222, 0.7655], ["O", 0.1743, 0.412, 0.7412], ["N", 0.5827, 0.7436, 0.8548], ["La", 0.9073, 0.9835, 0.6883], ["O", 0.4866, 0.0693, 0.8615], ["O", 0.0931, 0.6594, 0.7736], ["O", 0.5846, 0.1622, 0.7166], ["La", 0.5914, 0.3528, 0.6327], ["N", 0.7688, 0.5039, 0.7765], ["N", 0.3874, 0.7955, 0.8935], ["N", 0.3403, 0.3351, 0.9748], ["O", 0.9728, 0.4102, 0.8232], ["O", 0.2736, 0.5939, 0.9659], ["La", 0.8789, 0.1832, 0.81], ["La", 0.0608, 0.0878, 0.8809], ["O", 0.6991, 0.9672, 0.6712], ["N", 0.4881, 0.563, 0.7984], ["N", 0.4839, 0.2889, 0.807], ["O", 0.0611, 0.6327, 0.8665], ["O", 0.8269, 0.2157, 0.6016], ["La", 0.0554, 0.9661, 0.814], ["O", 0.9125, 0.1467, 0.8552], ["La", 0.4243, 0.7814, 0.9396], ["La", 0.5743, 0.4904, 0.9373], ["Zr", 0.6426, 0.4939, 0.8075], ["O", 0.8336, 0.6911, 0.9601], ["O", 0.8476, 0.7641, 0.7085], ["La", 0.3286, 0.1193, 0.6927], ["N", 0.1627, 0.3767, 0.6071], ["La", 0.2923, 0.352, 0.8209], ["La", 0.6049, 0.5821, 0.6898], ["O", 0.7485, 0.5555, 0.9058], ["O", 0.9926, 0.2614, 0.6595], ["O", 0.1325, 0.9487, 0.649], ["La", 0.0058, 0.3957, 0.8732], ["O", 0.2021, 0.8486, 0.7055], ["La", 0.1083, 0.1565, 0.7473], ["La", 0.6368, 0.0066, 0.7488], ["La", 0.7225, 0.2435, 0.9365], ["O", 0.8194, 0.9247, 0.898], ["La", 0.4527, 0.0632, 0.8151], ["O", 0.6585, 0.8124, 0.6038], ["O", 0.4843, 0.3573, 0.6712], ["O", 0.2175, 0.1485, 0.8459], ["La", 0.9303, 0.7929, 0.6217], ["O", 0.4206, 0.0052, 0.6587], ["N", 0.3053, 0.1439, 0.7383], ["N", 0.3524, 0.1674, 0.6092], ["O", 0.6459, 0.985, 0.8194], ["La", 0.9938, 0.6228, 0.8191], ["O", 0.4768, 0.9749, 0.6038], ["O", 0.0039, 0.8701, 0.8577], ["O", 0.7921, 0.2187, 0.7701], ["O", 0.1777, 0.818, 0.9603], ["O", 0.1557, 0.6066, 0.6687], ["La", 0.6609, 0.9923, 0.8687], ["O", 0.7573, 0.3103, 0.6489], ["La", 0.8512, 0.9441, 0.9431], ["O", 0.5749, 0.5334, 0.734], ["O", 0.7484, 0.2429, 0.8889], ["La", 0.1055, 0.3645, 0.9449], ["La", 0.7672, 0.2159, 0.6893], ["O", 0.9728, 0.4604, 0.9292], ["La", 0.2373, 0.8865, 0.7533], ["N", 0.6783, 0.5012, 0.5917], ["La", 0.9542, 0.4431, 0.7564], ["La", 0.7791, 0.7136, 0.8678], ["La", 0.376, 0.7995, 0.6877], ["La", 0.5909, 0.3044, 0.8744], ["O", 0.8118, 0.6331, 0.6555], ["O", 0.6435, 0.8147, 0.7674], ["O", 0.0709, 0.032, 0.9641], ["La", 0.2317, 0.8684, 0.8702], ["O", 0.7341, 0.4984, 0.8442], ["O", 0.4865, 0.2622, 0.9173], ["O", 0.1432, 0.1717, 0.6916], ["O", 0.6694, 0.3726, 0.9649], ["Zr", 0.6196, 0.7691, 0.8113], ["La", 0.4184, 0.6026, 0.7508], ["La", 0.2912, 0.0609, 0.9428], ["O", 0.6319, 0.8092, 0.9619], ["O", 0.1504, 0.9392, 0.9091], ["La", 0.1501, 0.1894, 0.6327], ["O", 0.148, 0.8058, 0.6038], ["N", 0.8673, 0.1689, 0.958], ["La", 0.1592, 0.4146, 0.6945], ["O", 0.4661, 0.04, 0.7697], ["N", 0.9732, 0.0109, 0.6085], ["O", 0.9391, 0.4469, 0.7088], ["O", 0.8692, 0.0952, 0.721], ["La", 0.9941, 0.4094, 0.629], ["Zr", 0.3059, 0.9764, 0.6254], ["La", 0.6887, 0.006, 0.6254], ["O", 0.2141, 0.8795, 0.8193], ["O", 0.4958, 0.0223, 0.9587], ["N", 0.7925, 0.7538, 0.8123], ["La", 0.9933, 0.6647, 0.6877]]}, "definitions": "The barrier for holes is the channel's valence edge less the insulator's, and that for electrons is the insulator's conduction edge less the channel's. By our own rule, the glass's valence edge passes over one filled level for every 20 anions, which in oxides usually puts it 0.2 to 0.7 eV under the highest, and with nitrogen can put it further. Its conduction edge passes over up to as many empty levels that are spread over fewer than ten atoms.", "run_times": ["r²SCAN and HSE06 on the channel's crystal (4 atoms): 11 s on 16 vCPUs (Intel Xeon).", "melt, quench and vibrations of the glass with PET-MAD, 6 runs (94 atoms): 1,153 to 1,709 s each on 4 vCPUs (AMD EPYC).", "r²SCAN relaxation of the glass in the DFT code, 6 runs (94 atoms): 310 to 923 s each on 16 vCPUs (Intel Xeon).", "levels of the glass in the DFT code, once with HSE06 and twice with dielectric-dependent PBE0, 6 runs (94 atoms): 392 to 579 s each on 16 vCPUs (Intel Xeon).", "melt and quench of the insulator on the channel with PET-MAD, 10 runs (275 atoms): 778 to 1,650 s each on 16 vCPUs (AMD EPYC, Intel Xeon).", "r²SCAN relaxation of the stack in the DFT code, 10 runs (365 atoms): 653 to 1,180 s each on 16 vCPUs (AMD EPYC, Intel Xeon)."]}